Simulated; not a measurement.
{"formula": "Mn3Pd3Au2", "space_group": "Cmmm", "property": "magnetocrystalline anisotropy and orbital moments", "method": {"name": "r²SCAN with spin–orbit coupling, in the projected form, by second variation, summed by tetrahedra", "program": "dft", "known_error": "On 20 ferromagnetic metals in our tests, given their measured structures and orders, it had the measured easy direction for 16 and the anisotropy constant within a factor of two for 10, but another order can reverse its sign. r²SCAN has no unique form for spins that can tilt. On 60 random magnets with small cells, in the DFT code but with smearing, older PAW data and coarser k-meshes, the spin–orbit part in its multicollinear form, which we trust less, differed from the projected form's by a median of 21%, and had the other sign for 6. In the projected form, second variation came within 10% of self-consistent runs for 56 of the 58 of those that had both."}, "notes": ["These values belong to the calculated collinear order, which may well not be the real one, and another order would have others.", "The anisotropy field is 2K/M, the magnetic hardness is √(K/μ₀M²), and the bound on the energy product is for a coercivity as large as that field.", "The anisotropy is for 0 K, and includes the dipolar energy. We haven't tested the orbital moments against measurements.", "The remaining notes are on the crystal's structure and ground state.", "r²SCAN can give a metal moments that are too large, or that the real one lacks, and can choose the wrong order.", "r²SCAN's large moments on Mn made several metals' volumes over 5% too large in our tests."], "caution": "Some of these results are doubtful; see the notes after them.", "values": {"anisotropy_constant_MJ_per_m3": 0.2, "anisotropy_energy_meV_per_magnetic_atom": 0.05, "easy_axis": "c", "hard_axis": "a", "direction_is_clear_of_the_k_point_error": true, "anisotropy_field_T": 1.0, "magnetic_hardness_parameter": 1.05, "bound_on_the_energy_product_kJ_per_m3": 44, "spin_magnetisation_T": 0.47, "orbital_moments_μB": {"spins along c": {"Mn1": -0.008, "Mn2": 0.01, "Pd1": 0.034, "Pd2": 0.002, "Au": 0.011}, "spins along b": {"Mn1": 0.009, "Mn2": 0.004, "Pd1": 0.028, "Pd2": 0.008, "Au": 0.014}}}, "structure": {"cell": {"a": 7.778, "b": 7.909, "c": 4.031}, "sites": [["Mn", "2a", 0, 0, 0], ["Mn", "4j", 0, 0.2682, 0.5], ["Pd", "2b", 0.5, 0, 0], ["Pd", "4h", 0.2299, 0, 0.5], ["Au", "4e", 0.25, 0.25, 0]], "relaxed_in": "r²SCAN", "starting_structure": "a calculated one, made by putting other elements into a structure from the Materials Project or the Crystallography Open Database and relaxing it with the learned potential PET-OMat"}, "ground_state": {"method": "r²SCAN", "program": "dft", "energy_above_hull_meV_per_atom": 12, "magnetic_order": "ferrimagnetic", "kind_of_order_is_decided_in_this_method": false}, "notes_on_the_results": {"notes": ["In the calculated order, spins are opposed in all of the Mn1–Mn2 pairs at 2.93 Å and in none of the Mn2–Mn2 pairs at 3.67 Å. An element's sites are numbered as they come in the structure. The real crystal's pattern can be another.", "Spin–orbit coupling is added to the collinear state by second variation. In r²SCAN the spin moments within atomic spheres are Mn1 −4.14, Mn2 4.24, Pd1 0.32, Pd2 0.08, Au 0.06 μB. The magnetic atoms are taken to be those of Mn1 and Mn2.", "The easiest direction is c. Spins along b cost 0.050 meV per magnetic atom more, and along a, the hardest, 0.182. The barrier between the first two is K = 0.195 MJ/m³, to within about 0.064 from the k-points and how they are summed.", "In meV per magnetic atom, the energy along b less that along c is made of +0.0310 from spin–orbit coupling in second variation with smearing, +0.0061 from removing the smearing and +0.0132 from the dipolar fields between the atoms (without a sample's shape). Half the change in each element's spin–orbit energy is Mn −0.0142, Pd −0.0741, Au +0.1311. That splits what two elements cause together equally between them, and would add up to the first part if second order were exact.", "Orbital moments are means over a site's atoms, projected on orthogonalised (Löwdin) atomic orbitals, in second variation, and positive where parallel to the atom's spin.", "The elements' parts nearly cancel, so second variation may be far off a self-consistent result.", "The dipolar part is summed over the spin density of the run without spin–orbit coupling. It leaves out each atom's field on itself, taking an atom to be all the points that lie nearest to it. With touching spheres as the atoms, it would be +0.0127 meV per magnetic atom, in place of +0.0132.", "In its projected form, r²SCAN sees the spin density only along the direction that is being tested, so a tilt of the spins away from that direction has no exchange field.", "The finest k-mesh has 11,907 points. The directions' energies are summed on it by tetrahedra, which have no smearing but converge more slowly with the k-mesh. The density, the spin and orbital moments and the elements' shares have a Gaussian smearing of 0.1 eV. The PAW data and the cutoff, of 528 eV, are the defaults of the DFT code.", "The remaining notes are on the crystal's structure and ground state.", "The magnetic order is undecided, since the lowest states are too close to rank with confidence."]}, "run_times": {"this_property": ["r²SCAN single point (8 atoms, 441 k-points, spin-polarised): 15 s on 8 vCPUs (Intel Xeon).", "NumPy and SciPy, dipolar sum over the spin density: 2 s on 8 vCPUs (Intel Xeon).", "r²SCAN single point with force-theorem magnetic anisotropy, continued from the converged state, 2 runs (8 atoms, 441 k-points, spin-polarised): 2.9 min (3,528-point k-mesh for the non-self-consistent bands) and 5.4 min (11,907-point k-mesh for the non-self-consistent bands) on 8 vCPUs (Intel Xeon).", "Together these used 69 vCPU-minutes."]}}